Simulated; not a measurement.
{"formula": "Ba2BN2F", "space_group": "Pnma", "property": "Seebeck coefficient against doping and temperature", "of": {"carriers": "electrons"}, "method": {"name": "Boltzmann equation at a constant relaxation time, on r²SCAN's bands with spin–orbit coupling", "program": "The DFT code and BoltzTraP2 26.3.1", "known_error": "In our only tests with gaps over 1 eV in r²SCAN, on three oxides and TiCoSb, whose gaps reach 2.2 eV, it fell short of all 14 measured coefficients, typically by a third. Our checks add no k-points between the lines that a note describes, so a value can occasionally be off by several times what they show, above all where many bands cross near an edge, as in a supercell."}, "notes": ["Each mass is that of one parabolic band with as many electrons and the same conductivity or Seebeck coefficient.", "The values without an axis are for grains of all orientations side by side.", "While one sign of carrier conducts, the coefficient depends on how the relaxation time changes with energy, and not on its length. The second set of values has scattering in proportion to the density of states, which in doped crystals missed measurements by more, nearly always falling short, and sometimes had the wrong sign.", "Doping only moves the Fermi level in the static crystal's bands, which is crude at 10²¹ per cm³. Phonon drag and polarons are left out, and whether the crystal can be so doped or so heated isn't calculated.", "The remaining notes are on the crystal's structure and ground state.", "The gap in r²SCAN is typically 20 to 30% too narrow, by our tests."], "values": {"net_doping_per_cm3": [1e+18, 1e+19, 1e+20, 1e+21], "seebeck_coefficient_microvolt_per_K": {"300 K": [-518, -325, -168, -68], "600 K": [-659, -462, -274, -116], "900 K": [-722, -524, -329, -148]}, "seebeck_coefficient_with_scattering_by_density_of_states_microvolt_per_K": {"300 K": [-439, -243, -72, -33], "600 K": [-548, -351, -168, -63], "900 K": [-624, -426, -236, -91]}, "seebeck_coefficient_by_axis_microvolt_per_K": {"a": {"300 K": [-537, -344, -189, -75], "600 K": [-680, -482, -292, -121], "900 K": [-734, -536, -339, -151]}, "b": {"300 K": [-510, -316, -156, -69], "600 K": [-651, -454, -269, -123], "900 K": [-723, -525, -331, -156]}, "c": {"300 K": [-519, -326, -170, -57], "600 K": [-651, -454, -265, -95], "900 K": [-704, -506, -311, -124]}}, "conductivity_over_relaxation_time_1e18_per_ohm_m_s": {"300 K": [0.031, 0.31, 3.0, 26], "600 K": [0.028, 0.28, 2.8, 25], "900 K": [0.025, 0.25, 2.5, 22]}, "conductivity_over_relaxation_time_by_axis_1e18_per_ohm_m_s": {"a": {"300 K": [0.021, 0.21, 2.2, 24], "600 K": [0.022, 0.23, 2.3, 23], "900 K": [0.022, 0.22, 2.2, 21]}, "b": {"300 K": [0.05, 0.5, 4.6, 35], "600 K": [0.042, 0.42, 4.0, 35], "900 K": [0.037, 0.37, 3.6, 33]}, "c": {"300 K": [0.023, 0.23, 2.2, 19], "600 K": [0.02, 0.2, 2.0, 16], "900 K": [0.017, 0.17, 1.7, 14]}}, "fermi_level_above_the_conduction_band_bottom_eV": {"300 K": [-0.08, -0.02, 0.06, 0.2], "600 K": [-0.24, -0.12, 0.01, 0.19], "900 K": [-0.43, -0.25, -0.07, 0.16]}, "conductivity_mass_in_electron_masses": {"300 K": [0.9, 0.91, 0.94, 1.1], "600 K": [1.0, 1.0, 1.0, 1.1], "900 K": [1.1, 1.1, 1.1, 1.3]}, "seebeck_mass_in_electron_masses": {"300 K": [1.2, 1.2, 1.6, 2.3], "600 K": [1.8, 1.8, 1.9, 2.2], "900 K": [2.0, 2.0, 2.0, 2.0]}, "highest_power_factor_over_relaxation_time_1e10_W_per_m_K2_s": {"300 K": 13, "600 K": 34, "900 K": 50}, "doping_at_that_power_factor_per_cm3": {"300 K": 6e+20, "600 K": 7e+20, "900 K": 8e+20}, "seebeck_coefficient_at_that_power_factor_microvolt_per_K": {"300 K": -93, "600 K": -141, "900 K": -165}, "with_a_coefficient_of_at_least_100_microvolt_per_K": {"highest_power_factor_over_relaxation_time_1e10_W_per_m_K2_s": {"300 K": 13}, "doping_at_that_power_factor_per_cm3": {"300 K": 5e+20}, "seebeck_coefficient_at_that_power_factor_microvolt_per_K": {"300 K": -100}}, "gap_of_these_bands_eV": 2.98}, "structure": {"cell": {"a": 10.607, "b": 4.192, "c": 10.536}, "sites": [["Ba", "4c", 0.0287, 0.25, 0.1654], ["Ba", "4c", 0.1777, 0.25, 0.5144], ["B", "4c", 0.2226, 0.25, 0.8299], ["N", "4c", 0.1422, 0.25, 0.9293], ["N", "4c", 0.3111, 0.25, 0.7397], ["F", "4c", 0.4495, 0.25, 0.0949]], "relaxed_in": "r²SCAN", "starting_structure": "a guess, made by putting other elements into another crystal's structure, and relaxing or resizing it with learned potentials"}, "ground_state": {"method": "r²SCAN", "program": "dft", "energy_above_hull_meV_per_atom": 0, "magnetic_order": "none"}, "notes_on_the_results": {"notes": ["The bands have a gap of 2.98 eV, against a gap of 2.97 eV without spin–orbit coupling.", "Within 0.3 eV of their bottom, the conduction bands have minima at Γ (one valley), at the zone-boundary point k = (0, 0.5, 0.5) (one valley, shared by 2 bands, 0.09 eV higher) and at Γ (one valley, 0.15 eV higher). Here k is in the reciprocal axes of the conventional cell. Valleys with a barrier of under 15 meV between them count as one. Where two bands cross, the interpolation can make the crossing look like a valley.", "The sums count the calculated bands' states within 1.2 eV of the band edges, with BoltzTraP2's limit on the Fermi function's argument (fd._FD_XMAX) set to 60. For the second set, our script finds the mean squared velocity at each energy in bins of 0.005 meV, on up to eight randomly shifted k-meshes.", "BoltzTraP2 interpolated the bands from 477 k-points that symmetry leaves distinct, and misses further points near the edges by about 1 meV. The crystal's lattice planes lie up to 10.6 Å apart, so each k-point near a band edge was put on a line of 16 across the zone, at right angles to those planes. As a check, the sums were repeated with lines of half as many, and with a Fourier series that is smoother from one line to the next, each time with other random shifts. That changes the given tables of Seebeck coefficients and conductivities by 4% or less, with a coefficient's size taken as at least 86 μV/K and at most 500.", "The highest power factor is sought among the dopings of 10¹⁷ to 10²¹ per cm³ that give the coefficient the carriers' own sign, and leave the Fermi level within 0.5 eV of the gap. At 300 K its coefficient is under 100 μV/K in size, so the carriers' own conduction of heat would leave a poor thermoelectric."]}, "run_times": {"this_property": ["r²SCAN+SOC single point with band energies, 3 runs (24 atoms, 24 k-points): from 40 s (bands at 24 k-points) to 1.9 min (bands at 90 k-points) on 16 vCPUs (Intel Xeon), summing to 3.4 min.", "r²SCAN+SOC single point with band energies, 2 runs (24 atoms, 24 k-points, bands at 180 k-points): 4.4 to 12 min each on 16 vCPUs (Intel Xeon).", "BoltzTraP2, band interpolation and Boltzmann transport, 3 runs (24 atoms, 14 bands): from 10 s to 11 s (both of those: 477 irreducible k-points) on 4 vCPUs (AMD EPYC), summing to 32 s.", "BoltzTraP2, band interpolation and search for valleys (24 atoms, 14 bands, 123 irreducible k-points): 2 s on 4 vCPUs (AMD EPYC).", "Together these used 5.3 vCPU-hours."]}}